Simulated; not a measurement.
{"reaction": "[In(C₃H₂O₄)(H₂O)₄]⁺ + C₃H₂O₄²⁻ ⇌ [In(C₃H₂O₄)₂(H₂O)₂]⁻ + 2 H₂O", "what": "Binding of C₃H₂O₄²⁻, to give In(III) with 2 × malonate, at a net charge of −1", "ligand": {"name": "malonate", "as_a_neutral_molecule": "C₃H₄O₄", "SMILES_without_its_movable_protons,_and_with_its_donors_numbered": "[O-:1]C(=[O:2])CC([O-:3])=[O:4]"}, "about": "An equilibrium in water at 25 °C and infinite dilution, of the sort that decides what wet etches, cleans and polishes dissolve and keep in solution. A complex here has one central atom, and is given in its lowest form found, with whatever number of bound waters that has. Ions and ligands are crossed to fill series, so many of these species would really precipitate, polymerise or react further, or form too slowly to be seen, and none of that is considered.", "series": ["Binding of C₃H₂O₄²⁻, to give M(III) with 2 × malonate, at a net charge of −1", "Binding of L, with a charge of −2, to give In(III) with 2 × L, at a net charge of −1", "Binding of C₃H₂O₄²⁻, to give In(III) with n × malonate, at a net charge of +3 − 2n"], "method": {"solvent": "There are two models of the water, both inside a continuum. The fuller one gives each solute 12 explicit outer waters, beyond any that are bound to its centre. The other has no outer waters. The continuum has no hydrogen bonds, and hydrates small or highly charged ions too weakly, so without outer waters a reaction that neutralises charge is often too favourable by many powers of ten.", "structures": "The learned potential OrbMol-v2, with a cheap continuum and corrections from DFT, searched the number of bound waters, the donors, the protons' places, the shape and the conformation. The lowest forms were then relaxed in B3LYP-D4 by PySCF, in C-PCM water with SMD's radii, with def2-SVP on H to F, def2-TZVP on heavier atoms (less the main groups' f functions), and diffuse functions on N, chalcogens and halogens. They were ranked by their free energy in ωB97M-V, the main method, less 8 kJ/mol for each bound water, which is our estimate of its gain from outer waters. The lowest was given outer waters, as were any close second and any likely form with one or two more bound waters, which may last only among outer ones. The lowest of those was then taken, by that method and the potential's vibrations, or by DFT's own where those were in doubt. It's used in every method. The model with no outer waters uses the form from which that cluster was begun, which needn't be its own lowest. Except under its clusters, a species is described below as it is with no outer waters.", "outer_waters": "The learned potential searched about 250 arrangements of the outer waters on that form, and B3LYP-D4 relaxed the whole of the likeliest cluster in which the solute keeps its protons and ligands. Its vibrations are from one-sided differences of DFT's forces, less the potential's estimate of their anharmonic error. A solute X has the chemical potential of X(H₂O)₁₂, less that of (H₂O)₁₂ at a twelfth of the liquid's concentration. One minimum so stands for the liquid's many arrangements. Bound waters may come off as it relaxes, which leaves more than 12 outer ones, and those further ones are subtracted at water's own chemical potential. The solute's conformation isn't searched again among the waters, so it may keep an inner hydrogen bond that they would really open. A free ligand, or an ion with only water's ligands, usually has the mean of two or three independent searches. Any CCSD(T) value with outer waters is ωB97M-V's, plus what CCSD(T) changes in the reaction without them, in which each proton is for this counted as H₃O⁺ less H₂O. There is none if a species has another form among the waters.", "free_energies": "All methods share the terms for nuclear motion: a rigid rotor with B3LYP-D4's unscaled harmonic vibrations, from differences of its forces, with Grimme's free-rotor entropy for modes under about 100 cm⁻¹. Small imaginary wavenumbers, which waters' nearly free turns often give, count as real. The terms include the spin's multiplicity and the symmetry number, which for a complex and its clusters is that of its donors on the nearest ideal polyhedron, halved if it's chiral and its ligand isn't. A linear complex has the whole molecule's, if that is larger. Other forms, conformers and orbital degeneracy aren't counted. Solutes are at 1 mol/L, and water is the pure liquid.", "energies": "Final energies are single points by PySCF, in the def2-TZVPD basis with density fitting, in SMD's continuum of water at 25 °C, with SMD18's radii for Br and I and at least 2 Å for each metal. Elements past Kr have def2's scalar-relativistic core potentials, and there is no other relativity, no spin–orbit coupling and no counterpoise correction. The second continuum is C-PCM, with 1.2 times the van der Waals radii (1.32 Å for H, and at least 2.4 Å for metals) and no surface tensions. The values in a vacuum are on the same structures. There most ions with two or more negative charges don't bind their last electrons, which only the basis holds in. ωB97M-V was repeated in def2-QZVPPD, as a check of the basis. Psi4 repeated ωB97M-V as a second code, with PCMSolver's IEF-PCM on the same spheres, in the median of five tilings. It began from PySCF's orbitals in a small basis, and took from PySCF SMD's surface tensions and any core potentials' integrals.", "water": "With outer waters, a water molecule's chemical potential is the step from (H₂O)₁₂ to (H₂O)₁₃, by the means of about 16 searches of each. Without them, it's that of one molecule in the continuum, at 55.34 mol/L.", "properties": "Charges, spins and Wiberg's bond orders are of ωB97M-V's orbitals in SMD, in intrinsic atomic orbitals that are built on the free atoms' Hartree–Fock orbitals. The frontier levels are that calculation's too, where the lowest empty one is often a diffuse state, and the dipole is about the centre of mass.", "tests": "Of 464 species that were searched again with twice the starts, 13 came out over 14 kJ/mol lower with outer waters, which is 2.5 powers of ten in a constant, and 13 as much higher. The largest fall was 25 kJ/mol. Of 925 searches of outer waters on ions that had several, 1 ended over 25 kJ/mol above their middle one, or the lower of two. Such a stray is left out, but wouldn't be noticed in a complex with a ligand, which nearly always has only one. In 189 reactions with no outer waters, ωB97M-V/def2-QZVPPD was 2.9 kJ/mol from the main method on average (4.2% of their free energies' mean size). In 189 reactions with no outer waters, ωB97M-V by Psi4 was 0.9 kJ/mol from the main method on average (1.3% of their free energies' mean size).", "runs": "The runs below include those on rival forms, whose warnings needn't apply to the forms that are used."}, "doubts": ["Some of these results are doubtful; see the notes after them."], "results": [{"model": "with 12 outer waters", "equation": "[In(C₃H₂O₄)(H₂O)₄]⁺ + C₃H₂O₄²⁻ ⇌ [In(C₃H₂O₄)₂(H₂O)₂]⁻ + 2 H₂O", "known_error": "Against 553 binding constants that were measured, or follow from measured constants, ωB97M-V's values with 12 outer waters were 2.5 powers of ten off on average (50% of their mean size), with a mean error of +1.8. The other methods' average misses were: PBE0-D3(BJ) 3.3, r²SCAN-D4 2.9, CCSD(T) 2.5 (on 131). Between like-charged cases that differ only in the ion or the ligand, the 2741 changes were off by 67% of their measured mean size, and 92% of the 1754 of a power of ten or more had the right sign. Within one oxidation state, the 2708 changes were off by 67% of their measured mean size, and 92% of the 1736 of a power of ten or more had the right sign. The check of ωB97M-V, whose marks were 2 powers of ten, 50% and 85%, was missed. For the 172 with a ligand that we class, like this one, as binding by two donors, the mean error was +2.3, with a standard deviation of 1.8. For the 7 with this case's charges, the mean error was +0.3, with a standard deviation of 2.8. For the 17 with this ion, the mean error was +0.4, with a standard deviation of 2.4. For the 6 with this ligand, the mean error was +1.2, with a standard deviation of 2.1.", "scatter": "Independent searches of one solute's outer waters scatter by about 6 kJ/mol, which here is a standard deviation of about 1.5 in the value.", "log₁₀ K of binding": {"ωB97M-V": 7.1, "PBE0-D3(BJ)": 6.9, "r²SCAN-D4": 5.7}, "agreement": "The 3 methods agree in sign, and span 1.4, or 20% of ωB97M-V's value. They share the structures and the model of the water, whose errors aren't in that spread."}, {"model": "with no outer waters", "equation": "[In(C₃H₂O₄)(H₂O)₄]⁺ + C₃H₂O₄²⁻ ⇌ [In(C₃H₂O₄)₂(H₂O)₂]⁻ + 2 H₂O", "known_error": "Against 553 binding constants that were measured, or follow from measured constants, ωB97M-V's values with no outer waters were 9.3 powers of ten off on average (185% of their mean size), with a mean error of +9.3. The other methods' average misses were: PBE0-D3(BJ) 10.0, r²SCAN-D4 10.1, LC-ωPBE-D3(BJ) 10.4, CCSD(T) 9.1 (on 188). Between like-charged cases that differ only in the ion or the ligand, the 2741 changes were off by 121% of their measured mean size, and 93% of the 1754 of a power of ten or more had the right sign. Within one oxidation state, the 2708 changes were off by 120% of their measured mean size, and 93% of the 1736 of a power of ten or more had the right sign. The check of ωB97M-V, whose marks were 2 powers of ten, 50% and 85%, was missed. For the 172 with a ligand that we class, like this one, as binding by two donors, the mean error was +9.8, with a standard deviation of 4.6. For the 7 with this case's charges, the mean error was +9.1, with a standard deviation of 3.3. For the 17 with this ion, the mean error was +11.2, with a standard deviation of 5.1. For the 6 with this ligand, the mean error was +11.8, with a standard deviation of 3.9.", "log₁₀ K of binding": {"ωB97M-V": 17.9, "PBE0-D3(BJ)": 17.9, "r²SCAN-D4": 18.1, "LC-ωPBE-D3(BJ)": 18.2}, "agreement": "The 4 methods agree in sign, and span 0.3, or 2% of ωB97M-V's value. They share the structures and the model of the water, whose errors aren't in that spread.", "in_another_continuum": {"ωB97M-V in C-PCM": 28.6}, "repeats": {"ωB97M-V": 17.91, "ωB97M-V/def2-QZVPPD": 18.02, "ωB97M-V by Psi4": 17.85}}], "free_energy's_parts_kJ_per_mol": {"ωB97M-V energy in a vacuum": -1088.1, "ωB97M-V SMD solvation": 995.6, "B3LYP-D4 nuclear motion, with spin and symmetry": -9.7, "total with no outer waters": -102.2, "ωB97M-V change to the model with outer waters": 62.0, "total with 12 outer waters": -40.3}, "species": [{"species": "[In(C₃H₂O₄)(H₂O)₄]⁺", "spin": "singlet", "coordination_number": 6, "shape": "octahedral", "opposite_each_other": ["H₂O and H₂O", "H₂O and carboxyl O of C₃H₂O₄", "H₂O and carboxyl O of C₃H₂O₄"], "bonds_to_the_centre": [{"donor": "carboxyl O of C₃H₂O₄", "B3LYP-D4_lengths_Å": [2.12, 2.121], "ωB97M-V_bond_orders": [0.41, 0.41]}, {"donor": "H₂O", "B3LYP-D4_lengths_Å": [2.217, 2.219, 2.235, 2.238], "ωB97M-V_bond_orders": [0.3, 0.3, 0.3, 0.29]}], "ωB97M-V_charges_e": {"In": 1.67, "C₃H₂O₄": -1.41, "H₂O, on average": 0.19}, "most_positive_proton": {"on": "O", "ωB97M-V_charge_e": 0.446, "B3LYP-D4_bond_length_Å": 0.973}, "ωB97M-V_levels_eV": {"highest filled": -10.126, "lowest empty": 0.076}, "ωB97M-V_dipole_D": 23.46, "ωB97M-V_SMD_solvation_energy_kJ_per_mol": -554.2, "B3LYP-D4_zero_point_energy_kJ_per_mol": 405.2, "symmetry_number": 2, "searched": {"relaxations by the learned potential": 660, "constitutions ranked by DFT": 81, "forms that DFT began to relax": 20}, "other_forms": [{"form": "[In(C₃H₂O₄)(H₂O)₅]⁺", "spin": "singlet", "shape": "capped trigonal prismatic", "donors": {"carboxyl O of C₃H₂O₄": 2, "H₂O": 5}, "free_energy_above_it_with_no_outer_waters_kJ_per_mol": {"ωB97M-V": 13.4, "PBE0-D3(BJ)": 20.0, "r²SCAN-D4": 10.9, "LC-ωPBE-D3(BJ)": 22.1}}, {"form": "[In(C₃H₃O₄)(OH)(H₂O)₄]⁺", "spin": "singlet", "shape": "octahedral", "donors": {"carboxyl O of C₃H₃O₄": 1, "H₂O": 4, "OH": 1}, "the_ligands'_movable_protons_are_on": {"carboxyl O": 1}, "free_energy_above_it_with_no_outer_waters_kJ_per_mol": {"ωB97M-V": 15.3, "PBE0-D3(BJ)": 14.7, "r²SCAN-D4": 10.9, "LC-ωPBE-D3(BJ)": 21.0}}], "forms_compared_with_outer_waters": {"about": "Each is from its own search, and as DFT left it. Their free energies are by ωB97M-V and the learned potential's vibrations, and are unsure by about 10 kJ/mol. ", "forms": [{"form": "[In(C₃H₂O₄)(H₂O)₄]⁺", "spin": "singlet", "shape": "octahedral", "donors": {"carboxyl O of C₃H₂O₄": 2, "H₂O": 4}, "free_energy_kJ_per_mol": 0}, {"form": "[In(C₃H₂O₄)(H₂O)₅]⁺", "spin": "singlet", "shape": "pentagonal bipyramidal", "donors": {"carboxyl O of C₃H₂O₄": 2, "H₂O": 5}, "free_energy_kJ_per_mol": 15}]}, "its_clusters_with_outer_waters": [{"hydrogen_bonds_given_to_the_outer_waters": 8, "hydrogen_bonds_taken_from_them": 4, "ωB97M-V_charge_on_them_e": 0.45, "B3LYP-D4_bonds_to_the_centre_Å": {"carboxyl O of C₃H₂O₄": [2.144, 2.167], "H₂O": [2.179, 2.191, 2.22, 2.221]}, "ωB97M-V_chemical_potential_less_that_with_no_outer_waters_kJ_per_mol": -53.6}]}, {"species": "C₃H₂O₄²⁻", "spin": "singlet", "ωB97M-V_most_negative_donor's_charge_e": -0.79, "ωB97M-V_levels_eV": {"highest filled": -9.178, "lowest empty": 1.145}, "ωB97M-V_dipole_D": 4.65, "ωB97M-V_SMD_solvation_energy_kJ_per_mol": -908.0, "B3LYP-D4_zero_point_energy_kJ_per_mol": 134.9, "symmetry_number": 1, "searched": {"relaxations by the learned potential": 176, "constitutions ranked by DFT": 1, "forms that DFT began to relax": 2}, "its_clusters_with_outer_waters": [{"hydrogen_bonds_given_to_the_outer_waters": 0, "hydrogen_bonds_taken_from_them": 9, "ωB97M-V_charge_on_them_e": -0.65, "ωB97M-V_chemical_potential_less_that_with_no_outer_waters_kJ_per_mol": -29.5}, {"hydrogen_bonds_given_to_the_outer_waters": 0, "hydrogen_bonds_taken_from_them": 9, "ωB97M-V_charge_on_them_e": -0.65, "ωB97M-V_chemical_potential_less_that_with_no_outer_waters_kJ_per_mol": -34.2}, {"hydrogen_bonds_given_to_the_outer_waters": 0, "hydrogen_bonds_taken_from_them": 9, "ωB97M-V_charge_on_them_e": -0.63, "ωB97M-V_chemical_potential_less_that_with_no_outer_waters_kJ_per_mol": -34.3}]}, {"species": "[In(C₃H₂O₄)₂(H₂O)₂]⁻", "spin": "singlet", "coordination_number": 6, "shape": "octahedral", "opposite_each_other": ["H₂O and carboxyl O of C₃H₂O₄", "H₂O and carboxyl O of C₃H₂O₄", "carboxyl O of C₃H₂O₄ and carboxyl O of C₃H₂O₄"], "bonds_to_the_centre": [{"donor": "carboxyl O of C₃H₂O₄", "B3LYP-D4_lengths_Å": [2.139, 2.141, 2.153, 2.154], "ωB97M-V_bond_orders": [0.39, 0.39, 0.38, 0.38]}, {"donor": "H₂O", "B3LYP-D4_lengths_Å": [2.263, 2.266], "ωB97M-V_bond_orders": [0.27, 0.27]}], "ωB97M-V_charges_e": {"In": 1.57, "C₃H₂O₄, on average": -1.45, "H₂O, on average": 0.17}, "most_positive_proton": {"on": "O", "ωB97M-V_charge_e": 0.439, "B3LYP-D4_bond_length_Å": 0.973}, "ωB97M-V_levels_eV": {"highest filled": -9.954, "lowest empty": 0.391}, "ωB97M-V_dipole_D": 16.89, "ωB97M-V_SMD_solvation_energy_kJ_per_mol": -405.0, "B3LYP-D4_zero_point_energy_kJ_per_mol": 414.0, "symmetry_number": 1.0, "searched": {"relaxations by the learned potential": 616, "constitutions ranked by DFT": 64, "forms that DFT began to relax": 10}, "other_forms": [{"form": "[In(C₃H₂O₄)₂(H₂O)₃]⁻", "spin": "singlet", "shape": "octahedral", "donors": {"carboxyl O of C₃H₂O₄": 3, "H₂O": 3}, "free_energy_above_it_with_no_outer_waters_kJ_per_mol": {"ωB97M-V": 24.7, "PBE0-D3(BJ)": 20.5, "r²SCAN-D4": 17.2, "LC-ωPBE-D3(BJ)": 27.5}}, {"form": "[In(C₃H₂O₄)(C₃H₃O₄)(OH)(H₂O)₂]⁻", "spin": "singlet", "shape": "octahedral", "donors": {"carboxyl O of C₃H₃O₄": 1, "carboxyl O of C₃H₂O₄": 2, "H₂O": 2, "OH": 1}, "the_ligands'_movable_protons_are_on": {"carboxyl O": 1}, "free_energy_above_it_with_no_outer_waters_kJ_per_mol": {"ωB97M-V": 30.0, "PBE0-D3(BJ)": 27.3, "r²SCAN-D4": 22.6, "LC-ωPBE-D3(BJ)": 33.3}}], "B3LYP-D4_harmonic_wavenumbers_cm⁻¹": "113i 95i 29 33 36 62 77 92 94 106 111 115 133 141 155 179 199 240 262 308 330 338 344 416 417 454 455 457 477 576 577 602 618 654 655 722 723 828 830 945 948 968 969 976 978 1160 1161 1293 1293 1314 1322 1395 1410 1412 1413 1577 1580 1620 1621 1643 1651 3054 3054 3168 3168 3729 3732 3805 3805", "B3LYP-D4_atoms_Å": "In 0.000 0.000 0.000; O -1.899 -0.902 -0.465; C -2.367 -1.068 -1.658; O -3.429 -1.666 -1.874; C -1.591 -0.466 -2.831; C -0.120 -0.870 -2.941; O 0.298 -1.370 -3.993; O 0.659 -0.642 -1.931; H -1.614 0.629 -2.698; H -2.103 -0.714 -3.766; O -0.388 2.053 -0.524; C -1.176 2.846 0.123; O -1.301 4.042 -0.173; C -2.009 2.267 1.269; C -1.231 1.531 2.361; O -0.477 0.536 2.017; O -1.363 1.877 3.541; H -2.599 3.067 1.726; H -2.700 1.534 0.819; O 2.151 0.613 0.347; O 0.610 -2.001 0.873; H 2.293 1.007 1.225; H 2.792 -0.116 0.279; H 0.961 -2.614 0.205; H 1.291 -1.948 1.565", "its_clusters_with_outer_waters": [{"hydrogen_bonds_given_to_the_outer_waters": 4, "hydrogen_bonds_taken_from_them": 7, "ωB97M-V_charge_on_them_e": -0.08, "B3LYP-D4_bonds_to_the_centre_Å": {"carboxyl O of C₃H₂O₄": [2.139, 2.145, 2.174, 2.187], "H₂O": [2.193, 2.198]}, "ωB97M-V_chemical_potential_less_that_with_no_outer_waters_kJ_per_mol": -42.3}], "the_first_cluster's_B3LYP-D4_atoms_Å": "In 0.000 0.000 0.000; O -1.890 -0.889 -0.605; C -2.298 -1.077 -1.819; O -3.350 -1.674 -2.078; C -1.472 -0.490 -2.962; C 0.023 -0.784 -2.981; O 0.579 -1.026 -4.072; O 0.696 -0.730 -1.892; H -1.558 0.608 -2.880; H -1.913 -0.791 -3.917; O -0.576 1.962 -0.776; C -1.485 2.750 -0.320; O -1.804 3.806 -0.890; C -2.244 2.355 0.948; C -1.425 1.768 2.087; O -0.731 0.714 1.879; O -1.469 2.298 3.220; H -2.813 3.220 1.303; H -2.961 1.573 0.641; O 1.979 0.889 0.351; O 0.590 -1.845 1.028; H 2.269 0.874 1.309; H 2.707 0.472 -0.187; H 1.490 -2.156 0.719; H 0.619 -1.750 2.019; O 2.930 0.552 -3.620; H 2.383 1.310 -3.301; H 2.258 -0.112 -3.882; O -0.742 -1.077 -6.489; H -0.275 -1.058 -5.620; H -0.038 -1.200 -7.143; O 0.566 1.013 4.565; H -0.200 1.507 4.177; H 0.635 1.287 5.492; O 2.764 0.918 2.895; H 1.997 0.998 3.511; H 3.170 0.066 3.116; O 1.329 2.634 -2.680; H 0.673 2.389 -1.984; H 1.890 3.305 -2.263; O -2.309 -2.247 3.754; H -1.356 -2.024 3.711; H -2.708 -1.854 2.945; O -3.585 -1.157 1.516; H -4.312 -1.739 1.251; H -3.002 -1.102 0.720; O 0.453 -1.603 3.702; H 0.514 -0.691 4.076; H 1.023 -2.158 4.255; O -1.016 4.063 -3.562; H -0.144 3.626 -3.515; H -1.329 4.003 -2.630; O 3.814 -0.293 -1.213; H 3.546 -0.017 -2.135; H 4.744 -0.039 -1.113; O -2.919 4.580 3.783; H -2.820 4.699 4.738; H -2.407 3.761 3.579; O 2.920 -2.611 -0.001; H 3.602 -2.885 0.631; H 3.295 -1.821 -0.460"}], "notes_on_the_results": {"doubts": ["[In(C₃H₂O₄)₂(H₂O)₂]⁻: It has an imaginary wavenumber of 113i cm⁻¹, which was counted as real, so it may not be a minimum."]}, "run_times": ["a search by a learned potential (OrbMol-v2, with a cheap continuum), with single points by B3LYP-D4 in C-PCM water in PySCF (25 atoms): 407 s on 16 vCPUs (AMD EPYC).", "relaxation of the likeliest forms by B3LYP-D4 in C-PCM water, in PySCF (25 atoms): 932 s on 8 vCPUs (AMD EPYC).", "a search by a learned potential (OrbMol-v2, with a cheap continuum), with single points and forces by B3LYP-D4 in C-PCM water in PySCF, 4 runs (28 to 34 atoms): 647 to 1,450 s each on 16 vCPUs (AMD EPYC).", "relaxation of the likeliest forms by B3LYP-D4 in C-PCM water, in PySCF, 5 runs (25 to 31 atoms): 315 to 1,599 s each on 16 vCPUs (AMD EPYC, Intel Xeon).", "a search by a learned potential (OrbMol-v2, with a cheap continuum), with single points by B3LYP-D4 in C-PCM water in PySCF, 2 runs (3 to 9 atoms): 18 to 68 s each on 8 vCPUs (AMD EPYC).", "relaxation of the likeliest forms by B3LYP-D4 in C-PCM water, in PySCF, 2 runs (3 to 9 atoms): 17 to 71 s each on 4 vCPUs (AMD EPYC).", "vibrations by B3LYP-D4 in C-PCM water, in PySCF, 2 runs (3 to 9 atoms): 5 to 139 s each on 4 vCPUs (AMD EPYC).", "def2-TZVPD single points in PySCF, in four functionals in SMD water, and in ωB97M-V also in C-PCM and a vacuum, 6 runs (3 to 22 atoms): 11 to 991 s each on 4 vCPUs (AMD EPYC, Intel Xeon).", "def2-TZVPD single points in PySCF, in four functionals in SMD water, and in ωB97M-V also in C-PCM and a vacuum, 12 runs (25 to 31 atoms): 436 to 1,907 s each on 8 vCPUs (AMD EPYC, Intel Xeon).", "vibrations by B3LYP-D4 in C-PCM water, in PySCF, 6 runs (22 to 28 atoms): 553 to 2,451 s each on 16 vCPUs (AMD EPYC, Intel Xeon).", "a search of outer waters by a learned potential (OrbMol-v2, with a cheap continuum), 6 runs (45 to 61 atoms): 874 to 1,620 s each on 32 vCPUs (AMD EPYC).", "relaxation with outer waters by B3LYP-D4 in C-PCM water, in PySCF, 4 runs (45 to 58 atoms): 764 to 1,092 s each on 16 vCPUs (AMD EPYC, Intel Xeon).", "def2-TZVPD single points in PySCF, in three functionals in SMD water, 3 runs (58 to 61 atoms): 964 to 1,575 s each on 32 vCPUs (AMD EPYC).", "relaxation with outer waters by B3LYP-D4 in C-PCM water, in PySCF, 2 runs (61 atoms): 805 to 1,233 s each on 32 vCPUs (AMD EPYC).", "vibrations with outer waters by B3LYP-D4 in C-PCM water, in PySCF, 10 runs (45 to 61 atoms): 1,426 to 3,696 s each on 32 vCPUs (AMD EPYC, Intel Xeon).", "def2-TZVPD single points in PySCF, in three functionals in SMD water, 3 runs (45 atoms): 601 to 664 s each on 16 vCPUs (AMD EPYC).", "a search for forms with more bound waters by a learned potential (OrbMol-v2, with a cheap continuum), with single points by B3LYP-D4 in C-PCM water in PySCF (28 atoms): 117 s on 8 vCPUs (AMD EPYC).", "ωB97M-V/def2-QZVPPD single point in SMD water, in PySCF, 2 runs (22 to 25 atoms): 280 to 395 s each on 16 vCPUs (AMD EPYC).", "ωB97M-V/def2-QZVPPD single point in SMD water, in PySCF, 2 runs (3 to 9 atoms): 8 to 71 s each on 4 vCPUs (AMD EPYC)."]}